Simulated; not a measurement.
{"formula": "Ba2AtBr3", "space_group": "P-4m2", "property": "refractive index and optical absorption", "method": {"name": "r²SCAN with spin–orbit coupling, by independent particles, with the shift that would give HSE06's gap without the coupling, and without excitons, local fields or phonons", "program": "dft", "known_error": "In our tests it missed 15 measured gaps of compounds of Tl, Pb or Bi by 0.4 eV on average, mostly too low, and eight refractive indices were 4% too high."}, "notes": ["Each transition is smeared by 0.1 eV, which limits how well an onset is placed.", "The onsets rest on HSE06's gap, which is too narrow in such halides, and leave out excitons, which lower a real edge and so take back part of that error. In our tests on five, that gap lay from 1.5 eV under the measured edge of absorption to 0.3 above it.", "The remaining notes are on the crystal's structure and ground state.", "Nearly all the compounds of At from which the hull is built are copies of like elements' compounds, so a missing competing phase is likelier than usual.", "Spin–orbit coupling, left out unless a result names it, is strong in At. In our r²SCAN tests it raised four astatides' formation energies by 0.2 eV per At atom, lowered KAtF₄'s by as much, and narrowed the astatides' gaps by up to 0.9 eV.", "The gap of a halide in r²SCAN+rVV10 is typically 25 to 35% too narrow, by our tests.", "With spin–orbit coupling a gap in r²SCAN+rVV10 is usually too narrow, so it needn't be nearer the real one than the gap without."], "values": {"refractive_index_at_long_wavelengths": 1.87, "electronic_permittivity": 3.5, "refractive_index_at_589_nm": 1.92, "refractive_index_at_589_nm_by_polarisation": {"across c": 1.92, "along c": 1.93}, "birefringence_at_long_wavelengths": 0.006, "birefringence_at_589_nm": 0.007, "abbe_number": 25, "onset_of_direct_absorption_at_1_per_μm_eV": 4.44, "onset_above_band_gap_eV": 0.29, "onset_of_direct_absorption_at_10_per_μm_eV": 4.84, "direct_absorption_at_589_nm_per_μm": 0, "efficiency_of_an_ideal_solar_cell_0.5_μm_thick_by_direct_absorption_percent": 0.0}, "structure": {"cell": {"a": 5.574, "c": 7.895}, "sites": [["Ba", "2g", 0, 0.5, 0.2659], ["At", "1a", 0, 0, 0], ["Br", "1b", 0.5, 0.5, 0], ["Br", "1c", 0.5, 0.5, 0.5], ["Br", "1d", 0, 0, 0.5]], "relaxed_in": "r²SCAN+rVV10", "starting_structure": "a guess, made by putting other elements into another crystal's structure, with its cell estimated from like compounds, by learned potentials and a fit to DFT's volumes"}, "ground_state": {"method": "r²SCAN+rVV10", "program": "dft", "energy_above_hull_meV_per_atom": 89, "magnetic_order": "none"}, "notes_on_the_results": {"notes": ["Every transition is moved up by 0.56 eV, which without the coupling would make the least direct gap 4.82 eV, as in HSE06. The coupling narrows r²SCAN's least direct gap by 0.50 eV, to 3.77 eV, which the shift makes 4.32 eV. It narrows r²SCAN's band gap by 0.49 eV, and the same change turns the 4.63 eV in HSE06 into 4.14 eV.", "The polarisations' onsets lie close together: their spread, from where one reaches 1 per μm to where all do, is 0.01 eV.", "Up to 11 eV, the mean ε₂, smoothed by 0.1 eV, has peaks of 4.1 at 6.0 eV and 5.8 at 7.5 eV.", "Without the coupling, by the same functional and shift, absorption would reach 1 per μm at 5.01 eV, which is 0.38 eV above its band gap of 4.63 eV; the index at 589 nm would be 1.90; the Abbe number would be 27.4; a film's efficiency would be 0.0%."]}, "run_times": {"this_property": ["r²SCAN single point, 2 runs (6 atoms): 6 s (36 k-points) and 12 s (150 k-points) on 4 vCPUs (Intel Xeon).", "r²SCAN single point with band energies, 4 runs (6 atoms, 36 k-points): from 8 s (bands at 4 k-points) to 19 s (bands at 46 k-points) on 4 vCPUs (Intel Xeon), summing to 47 s.", "HSE06 single point (6 atoms, 32 k-points): 16 s on 16 vCPUs (Intel Xeon).", "r²SCAN+SOC single point with band energies (6 atoms, 36 k-points, with a search for the band edges over many further k-points): 55 s on 16 vCPUs (Intel Xeon).", "r²SCAN+SOC single point with independent-particle optics (6 atoms, 64 k-points, 8,000-point k-mesh for the optics, 104 empty bands): 25 min on 32 vCPUs (Intel Xeon).", "r²SCAN single point with independent-particle optics (6 atoms, 64 k-points, 8,000-point k-mesh for the optics, 52 empty bands): 5.7 min on 16 vCPUs (Intel Xeon).", "r²SCAN single point with independent-particle optics (6 atoms, 64 k-points, 52 empty bands, k·p interpolation between the k-points): 4.0 min on 4 vCPUs (Intel Xeon).", "Together these used 15 vCPU-hours."]}}